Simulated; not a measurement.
{"formula": "Sc2MgAl5", "space_group": "Amm2", "property": "plasma frequency and Fermi velocity", "method": {"name": "r²SCAN", "program": "The DFT code and BoltzTraP2 26.3.1", "known_error": "In our tests on 28 metals, its plasma frequencies missed the measured ones by 13% in the median and were mostly too high, most of all in the magnets Fe and FeSn, at 1.7 and 2.6 times the measured."}, "notes": ["BoltzTraP2 interpolated the bands from 605 irreducible k-points. The sums over the Fermi surface are at 300 K, without spin–orbit coupling. The plasma frequency is Drude's, unscreened. All electrons are taken to have one mean free path λ, which isn't calculated. Correlations that make electrons heavier are left out."], "structure": {"cell": {"a": 4.735, "b": 5.954, "c": 10.128}, "sites": [["Sc", "2a", 0, 0, 0], ["Sc", "2b", 0.5, 0, 0.326], ["Mg", "2a", 0, 0, 0.5004], ["Al", "2b", 0.5, 0, 0.825], ["Al", "4d", 0, 0.2359, 0.7454], ["Al", "4e", 0.5, 0.2393, 0.5846]], "relaxed_in": "r²SCAN", "starting_structure": "a calculated one from the Open Quantum Materials Database"}, "values": {"plasma_frequency_eV": 4.46, "rms_fermi_velocity_1e5_m_per_s": 6.51, "resistivity_times_mean_free_path_1e-16_ohm_m2": 17.4, "lowest_plasma_frequency_eV": 4.19, "highest_plasma_frequency_eV": 4.61, "resistivity_times_mean_free_path_along_best_axis_1e-16_ohm_m2": 14.8, "resistivity_times_mean_free_path_along_worst_axis_1e-16_ohm_m2": 20.3}, "ground_state": {"method": "r²SCAN", "program": "dft", "energy_above_hull_meV_per_atom": 71, "magnetic_order": "none"}, "notes_on_the_results": {"notes": ["The plasma frequency is 4.61 eV along a, 4.56 along c and 4.19 along b, with a root mean square of 4.46. On their own k-mesh, these sums have 0.32 states per eV and atom at the Fermi level.", "The resistivity times λ is 14.8 × 10⁻¹⁶ Ω m² along a, 18.0 along c and 20.3 along b, with a harmonic mean of 17.4."]}, "run_times": {"this_property": ["r²SCAN single point with band energies (8 atoms, 300 k-points, bands at 96 k-points): 18 s on 4 vCPUs (AMD EPYC).", "r²SCAN single point with band energies, 4 runs (8 atoms, 300 k-points): from 10 s (bands at 266 k-points) to 12 s (bands at 605 k-points) on 16 vCPUs (AMD EPYC), summing to 42 s.", "BoltzTraP2, band interpolation and Boltzmann transport, 3 runs (8 atoms, 5 bands): from 6 s (96 irreducible k-points) to 9 s (605 irreducible k-points) on 4 vCPUs (Intel Xeon), summing to 21 s.", "Together these used 14 vCPU-minutes."]}}